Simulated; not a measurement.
{"formula": "Rb2Pb2(CO3)3", "space_group": "I2_13", "property": "electric field gradients and quadrupole couplings", "method": {"name": "r²SCAN", "program": "dft", "known_error": "In our tests on 74 crystals, 83 quadrupole couplings of various elements lay typically 10% from the measured ones, and within 25% four times in five, though small ones can be far off."}, "notes": ["The gradients are for atoms at rest. Vzz is the tensor's principal value of largest size. A coupling is the size of eQVzz/h, for the isotope's tabulated quadrupole moment Q (Stone, IAEA, INDC(NDS)-0833, 2021). A site's number counts its element's sites in the structure's order.", "Spin–orbit coupling is left out, which can move the gradients at and beside Pb. In our tests it moved some heavy elements' by next to nothing, and Bi's in Bi₂Se₃ by over half.", "We haven't compared a gradient at Pb with measurement, so the known error doesn't cover it.", "The remaining notes are on the crystal's structure and ground state.", "The gap in r²SCAN is typically 20 to 30% too narrow, by our tests.", "With spin–orbit coupling a gap in r²SCAN is usually too narrow, so it needn't be nearer the real one than the gap without."], "caution": "Some of these results are doubtful; see the notes after them.", "values": {"sites": {"Rb": {"Vzz_1e21_V_per_m2": -2.0, "asymmetry": 0.0, "Vzz_axis": "along ⟨111⟩", "isotope": "87Rb", "quadrupole_coupling_size_MHz": 6.45, "highest_NQR_line_MHz": 3.23}, "Pb": {"Vzz_1e21_V_per_m2": 5.36, "asymmetry": 0.0}, "C": {"Vzz_1e21_V_per_m2": 2.97, "asymmetry": 0.05}, "O1": {"Vzz_1e21_V_per_m2": -11.4, "asymmetry": 0.99, "isotope": "17O", "quadrupole_coupling_size_MHz": 7.03, "highest_NQR_line_MHz": 1.86}, "O2": {"Vzz_1e21_V_per_m2": 11.6, "asymmetry": 0.87, "isotope": "17O", "quadrupole_coupling_size_MHz": 7.16, "highest_NQR_line_MHz": 1.93}}}, "structure": {"cell": {"a": 9.911}, "sites": [["Rb", "8a", 0.3169, 0.3169, 0.3169], ["Pb", "8a", 0.0432, 0.0432, 0.0432], ["C", "12b", 0.3361, 0, 0.25], ["O", "12b", 0.466, 0, 0.25], ["O", "24c", 0.0275, 0.3598, 0.272]], "relaxed_in": "r²SCAN", "starting_structure": "a guess, made by putting other elements into another crystal's structure, and relaxing or resizing it with learned potentials"}, "ground_state": {"method": "r²SCAN", "program": "dft", "energy_above_hull_meV_per_atom": 0, "magnetic_order": "none"}, "notes_on_the_results": {"notes": ["Among the atoms of Rb, Vzz lies along 4 different directions.", "Where the asymmetry is near 1, Vzz's sign and axis say little."]}, "run_times": {"this_property": ["r²SCAN single point with electric field gradients (32 atoms, 5×5×5 k-mesh): 11 s on 16 vCPUs (Intel Xeon)."]}}